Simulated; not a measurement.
{"material": "amorphous SiO₂/largely crystalline HfO₂ with an oxide layer of 50% B and 50% Ca, at 10.9×10¹⁴ cations/cm²", "family": "thinner and thicker dipole layers between amorphous silica and largely crystalline hafnia", "design": {"dopant": "B", "codopant": "Ca", "share": 50, "cations": 12}, "added_cations_1e14_per_cm2": {"B": 5.44, "Ca": 5.44}, "method": "Learned potentials made this structure. NEP89 quenched the two films, and PET-MAD relaxed them, and then, with every mass set to 25 u, melted the middle of the stack at 5000 K, held it at 3200 K for 4.5 ps, cooled it to 1400 K in 9 ps and then to 100 K, and relaxed it. r²SCAN at 500 eV (PAW, Γ point, dipole correction) then relaxed it for up to 12 steps, towards 0.12 eV/Å. Atoms tagged 0 stayed where the potentials put them, and those tagged 2 moved as one body. The undoped stacks' and crystalline oxides' values were calculated beforehand in the DFT code, with the same PAW files. A threshold shift is the vacuum step of a blank, which is the same stack with a layer of HfO₂, less this stack's. The blank's layer has as many cations as this one. What HSE06 adds to the blank is taken from a blank with eight. No cell was tested for whether bonds still join the silica to the hafnia.", "check_against_measurements": "At this dose the method failed its check. With La, Al and Y, mean shifts from the blank were 0.37 V off, where predicting no shift gives 0.29, though the three came out in the measured order. From the stack with no layer, which wasn't the check's zero, they were 0.20 V off. The measured values were interpolated or scaled from other doses, and the other elements and quantities are unchecked at this one. No measured shift was compared for B. No measured shift was compared for Ca.", "limits": "There is no silicon channel, gate metal or fixed charge, and the layer was put at the interface by hand. The potentials have no explicit long-range electrostatics. PET-MAD's energies favour large dipoles more than r²SCAN's do, so it probably exaggerates differences between layers. The slab's free faces can set its gap. The melt's height is fixed by an assumed volume for each oxide, which the added thickness mostly repeats.", "note": "This is one small glass. Its step scatters from glass to glass by 0.6 to 1.2 V, depending on the layer, so only the mean of many is a prediction. A state's shares are as the DFT code divides it among the atoms, and another division would give other shares.", "zero_of_the_shifts": "The blank only adds HfO₂ to HfO₂, which should shift nothing, yet its vacuum step lies 0.41 ± 0.05 V from that of the stack with no layer, for an unknown cause. So the zero of these shifts is unsure by about that much, and those from the blank were mostly more negative than the measured ones.", "threshold_shift_of_all_cells_V": {"mean": -0.853, "standard_error": 0.074, "cells": 128, "mean_from_the_stack_with_no_layer": -0.443}, "r2SCAN": {"vacuum_step_hafnia_less_silica_eV": -0.983, "slab_gap_eV": 3.967, "highest_filled_state_shares": {"O": 0.94, "Si": 0.01, "Hf": 0.0, "B": 0.02, "Ca": 0.02}, "lowest_empty_state_shares": {"O": 0.57, "Si": 0.02, "Hf": 0.26, "B": 0.03, "Ca": 0.12}, "threshold_shift_V": -0.253, "largest_force_left_eV_per_angstrom": 0.127, "dopants": {"B": {"effective_coordination_number": 3.06, "oxygen_bond_angstrom": 1.389, "share_of_its_oxygens_on_Si": 0.12, "share_of_its_oxygens_on_Hf": 0.5}, "Ca": {"effective_coordination_number": 4.13, "oxygen_bond_angstrom": 2.278, "share_of_its_oxygens_on_Si": 0.24, "share_of_its_oxygens_on_Hf": 0.6}}, "Si_O_Si_bridges": 44, "oxygens_on_one_Si": 8, "O_O_bonds": 0}, "structure_from_the_learned_potentials": {"cell_angstrom": [10.5, 10.5, 30.0], "elements": "O Si O O Si Si O O O O O Si O Si O Si O O Si O O O O Si Si O Si O Si O Si O O O Si Si O O Si O O O Si O Si O Si Si Si O O O Si Si O O O Si O O O O O O O Si O O O O O O O O O Hf Hf O O O O O O O O Hf O O O O O O O Hf O O O O O O Hf Hf O O O O Hf O Hf Hf O O O Hf Hf O O O O Hf O O O Hf O Hf O O O Hf Hf Hf O Hf O Hf O Hf Hf Hf Hf O O Hf O O O B B O O Ca O Ca O Ca Ca B O B O O O O Ca O B O Ca O B", "tags": "100000110010011000101101101111001010101110010001001100001110001000001010212211122222122112221212211112211111122111121221112122222222221111221111111111111111111111111111111", "positions_angstrom": [[8.416, 9.414, 9.725], [5.124, 1.172, 6.348], [5.323, 3.706, 8.686], [8.865, 1.651, 6.051], [7.66, 2.62, 6.57], [10.136, 1.412, 7.021], [4.143, 1.391, 15.469], [3.801, 0.421, 10.433], [8.237, 4.099, 6.318], [4.528, 6.225, 8.692], [9.805, 9.496, 11.815], [8.641, 9.618, 8.178], [7.549, 8.554, 5.327], [4.672, 1.392, 11.273], [3.656, 2.639, 11.838], [0.167, 6.698, 8.712], [8.772, 8.165, 7.476], [3.753, 8.69, 9.153], [2.818, 9.946, 9.546], [9.89, 0.076, 7.9], [9.874, 3.864, 10.459], [6.9, 0.144, 14.557], [0.75, 8.021, 7.916], [9.064, 8.43, 10.81], [9.518, 0.613, 11.924], [2.434, 0.303, 8.212], [6.444, 7.231, 11.462], [7.886, 7.975, 11.767], [2.439, 3.521, 10.994], [3.313, 4.469, 10.085], [5.025, 7.752, 8.737], [9.002, 6.321, 5.508], [5.962, 1.913, 10.452], [10.246, 2.674, 8.05], [0.42, 2.25, 13.975], [6.013, 2.256, 8.883], [0.157, 0.912, 13.054], [3.163, 4.462, 7.289], [10.453, 2.556, 9.699], [1.462, 4.471, 11.888], [5.331, 7.72, 12.465], [3.552, 1.296, 5.968], [1.809, 5.321, 6.987], [0.823, 8.757, 14.826], [9.44, 5.14, 6.536], [1.423, 5.681, 8.54], [2.34, 0.419, 6.602], [10.295, 4.387, 11.952], [8.935, 7.883, 5.868], [7.305, 10.165, 7.454], [1.642, 9.502, 10.474], [10.03, 3.362, 13.184], [4.047, 4.688, 8.681], [1.264, 8.144, 6.367], [5.156, 1.198, 7.986], [0.493, 4.634, 6.266], [6.145, 7.692, 9.904], [6.748, 1.232, 13.408], [9.773, 1.298, 10.473], [9.471, 5.82, 8.014], [0.996, 1.225, 6.196], [10.416, 8.448, 5.463], [6.213, 2.686, 13.883], [2.024, 6.709, 6.12], [6.22, 2.295, 5.858], [6.49, 9.203, 6.405], [7.465, 2.416, 8.174], [5.609, 8.139, 7.261], [10.097, 7.326, 10.137], [2.268, 9.375, 6.08], [1.551, 2.502, 10.108], [5.518, 10.246, 5.671], [4.454, 4.97, 24.623], [5.848, 1.567, 20.999], [6.939, 10.219, 22.856], [8.414, 3.22, 24.243], [6.899, 8.073, 19.362], [5.397, 8.449, 20.917], [0.19, 4.912, 21.047], [1.689, 3.216, 22.857], [4.457, 8.468, 24.62], [6.936, 3.22, 22.86], [9.661, 3.228, 22.655], [4.457, 1.469, 24.62], [0.48, 8.498, 21.061], [5.824, 4.97, 23.15], [4.414, 10.221, 22.663], [2.873, 5.34, 16.868], [10.326, 2.06, 15.466], [1.689, 6.716, 22.859], [2.014, 1.464, 24.67], [9.709, 1.471, 24.609], [8.036, 1.094, 12.415], [0.576, 4.967, 23.142], [2.666, 9.414, 16.327], [7.268, 8.47, 24.671], [2.014, 4.964, 24.672], [0.465, 1.604, 21.057], [3.303, 1.349, 20.931], [0.428, 0.042, 19.04], [3.965, 2.688, 14.119], [0.579, 8.465, 23.14], [4.41, 6.722, 22.665], [6.39, 10.158, 19.284], [7.809, 6.214, 19.908], [9.387, 4.941, 18.896], [7.007, 1.603, 19.105], [5.257, 5.7, 16.53], [3.973, 0.384, 17.148], [0.579, 1.466, 23.139], [7.27, 1.468, 24.67], [8.206, 1.056, 17.457], [7.661, 8.32, 17.582], [7.574, 9.868, 16.397], [9.776, 10.154, 20.616], [2.014, 8.467, 24.671], [4.172, 4.373, 15.044], [6.938, 6.719, 22.861], [1.692, 10.217, 22.854], [4.431, 3.098, 20.512], [5.549, 9.811, 16.595], [0.127, 2.678, 18.731], [9.707, 4.972, 24.616], [10.468, 1.228, 17.255], [9.709, 8.468, 24.611], [8.415, 6.718, 24.244], [4.409, 3.225, 22.665], [9.662, 6.72, 22.655], [7.267, 4.969, 24.673], [3.16, 3.215, 24.249], [8.415, 10.218, 24.241], [5.826, 1.469, 23.149], [9.665, 10.22, 22.655], [3.161, 10.215, 24.246], [8.617, 8.58, 20.261], [9.567, 3.254, 20.401], [7.084, 5.158, 17.825], [9.898, 6.709, 20.355], [3.161, 6.715, 24.249], [5.827, 8.47, 23.148], [4.704, 10.356, 20.503], [5.224, 4.835, 20.946], [2.695, 3.508, 19.596], [1.891, 1.583, 19.556], [7.771, 5.541, 13.943], [2.025, 1.386, 17.479], [7.638, 3.609, 19.626], [10.158, 9.154, 15.494], [5.907, 5.889, 17.74], [3.342, 10.029, 19.038], [7.018, 5.695, 11.665], [1.215, 4.779, 18.231], [5.288, 0.744, 12.64], [6.778, 4.405, 15.332], [1.988, 2.563, 13.996], [1.404, 8.717, 12.413], [1.492, 8.751, 18.185], [8.023, 5.64, 12.659], [8.914, 9.017, 15.054], [2.185, 9.153, 15.076], [4.987, 1.908, 18.596], [5.424, 6.747, 18.669], [9.402, 5.676, 12.228], [10.345, 9.78, 16.715], [5.123, 9.144, 14.05], [0.851, 6.835, 19.015], [3.974, 5.16, 16.196], [2.927, 9.194, 13.962], [4.02, 6.591, 20.493], [8.559, 1.311, 20.345], [7.952, 5.036, 19.034]]}, "structure_after_r2SCAN": {"cell_angstrom": [10.5, 10.5, 30.0], "elements": "O Si O O Si Si O O O O O Si O Si O Si O O Si O O O O Si Si O Si O Si O Si O O O Si Si O O Si O O O Si O Si O Si Si Si O O O Si Si O O O Si O O O O O O O Si O O O O O O O O O Hf Hf O O O O O O O O Hf O O O O O O O Hf O O O O O O Hf Hf O O O O Hf O Hf Hf O O O Hf Hf O O O O Hf O O O Hf O Hf O O O Hf Hf Hf O Hf O Hf O Hf Hf Hf Hf O O Hf O O O B B O O Ca O Ca O Ca Ca B O B O O O O Ca O B O Ca O B", "tags": "100000110010011000101101101111001010101110010001001100001110001000001010212211122222122112221212211112211111122111121221112122222222221111221111111111111111111111111111111", "positions_angstrom": [[8.422, 9.385, 9.723], [5.124, 1.172, 6.348], [5.323, 3.706, 8.686], [8.865, 1.651, 6.051], [7.66, 2.62, 6.57], [10.136, 1.412, 7.021], [4.282, 1.084, 15.432], [3.812, 0.411, 10.423], [8.237, 4.099, 6.318], [4.528, 6.225, 8.692], [9.841, 9.401, 11.808], [8.641, 9.618, 8.178], [7.549, 8.554, 5.327], [4.704, 1.356, 11.268], [3.705, 2.604, 11.834], [0.167, 6.698, 8.712], [8.772, 8.165, 7.476], [3.753, 8.69, 9.153], [2.821, 9.949, 9.542], [9.89, 0.076, 7.9], [9.89, 3.742, 10.56], [7.027, -0.13, 14.445], [0.75, 8.021, 7.916], [9.051, 8.387, 10.81], [9.562, 0.516, 11.881], [2.434, 0.303, 8.212], [6.458, 7.151, 11.42], [7.871, 7.933, 11.758], [2.48, 3.474, 11.006], [3.307, 4.459, 10.084], [5.025, 7.752, 8.737], [9.002, 6.321, 5.508], [5.985, 1.888, 10.443], [10.246, 2.674, 8.05], [0.494, 2.079, 14.014], [6.013, 2.256, 8.883], [0.156, 0.837, 13.023], [3.163, 4.462, 7.289], [10.488, 2.499, 9.707], [1.499, 4.391, 11.934], [5.313, 7.566, 12.413], [3.552, 1.296, 5.968], [1.809, 5.321, 6.987], [0.949, 8.31, 14.59], [9.44, 5.14, 6.536], [1.423, 5.681, 8.54], [2.34, 0.419, 6.602], [10.339, 4.28, 12.042], [8.935, 7.883, 5.868], [7.305, 10.165, 7.454], [1.624, 9.503, 10.432], [10.13, 3.311, 13.342], [4.047, 4.688, 8.681], [1.264, 8.144, 6.367], [5.156, 1.198, 7.986], [0.493, 4.634, 6.266], [6.167, 7.674, 9.878], [6.83, 1.051, 13.401], [9.843, 1.198, 10.433], [9.471, 5.82, 8.014], [0.996, 1.225, 6.196], [10.416, 8.448, 5.463], [6.36, 2.485, 13.989], [2.024, 6.709, 6.12], [6.22, 2.295, 5.858], [6.49, 9.203, 6.405], [7.465, 2.416, 8.174], [5.609, 8.139, 7.261], [10.114, 7.29, 10.153], [2.268, 9.375, 6.08], [1.592, 2.479, 10.09], [5.518, 10.246, 5.671], [4.675, 4.274, 24.53], [6.044, 0.872, 20.895], [7.159, 9.523, 22.762], [8.634, 2.524, 24.149], [7.118, 7.463, 19.206], [5.612, 7.772, 20.784], [0.442, 4.239, 20.942], [1.91, 2.52, 22.763], [4.677, 7.772, 24.526], [7.156, 2.525, 22.766], [9.882, 2.532, 22.562], [4.678, 0.773, 24.527], [0.695, 7.819, 20.978], [6.044, 4.274, 23.057], [4.635, 9.526, 22.57], [3.149, 5.073, 17.13], [10.43, 1.794, 15.507], [1.91, 6.02, 22.766], [2.235, 0.768, 24.577], [9.929, 0.776, 24.515], [8.072, 1.006, 12.341], [0.796, 4.271, 23.048], [2.849, 8.96, 16.052], [7.489, 7.775, 24.578], [2.234, 4.268, 24.578], [0.681, 0.881, 20.964], [3.503, 0.656, 20.849], [0.633, -0.64, 18.882], [4.044, 2.453, 14.141], [0.799, 7.77, 23.046], [4.631, 6.026, 22.571], [6.542, 9.512, 19.147], [8.046, 5.58, 19.817], [9.617, 4.245, 18.857], [7.216, 0.956, 19.034], [5.494, 4.812, 16.538], [4.152, -0.07, 17.032], [0.8, 0.77, 23.045], [7.49, 0.773, 24.576], [8.365, 0.455, 17.35], [7.785, 7.773, 17.389], [7.7, 9.347, 16.222], [10.029, 9.475, 20.507], [2.235, 7.772, 24.577], [3.921, 4.128, 15.04], [7.158, 6.023, 22.767], [1.912, 9.521, 22.76], [4.623, 2.418, 20.428], [5.675, 9.316, 16.374], [0.339, 2.016, 18.692], [9.928, 4.276, 24.522], [10.636, 0.682, 17.162], [9.93, 7.772, 24.518], [8.635, 6.022, 24.15], [4.63, 2.529, 22.572], [9.882, 6.025, 22.561], [7.488, 4.273, 24.58], [3.38, 2.52, 24.156], [8.636, 9.522, 24.147], [6.047, 0.773, 23.055], [9.885, 9.524, 22.561], [3.382, 9.52, 24.153], [8.839, 7.944, 20.096], [9.78, 2.581, 20.343], [7.387, 4.496, 17.753], [10.098, 6.062, 20.269], [3.382, 6.02, 24.156], [6.048, 7.774, 23.055], [4.885, 9.675, 20.391], [5.441, 4.141, 20.844], [2.894, 2.809, 19.518], [2.097, 0.877, 19.462], [7.716, 5.437, 13.89], [2.193, 0.816, 17.354], [7.846, 2.95, 19.577], [10.285, 8.683, 15.269], [6.168, 5.154, 17.692], [3.515, 9.454, 18.876], [7.093, 5.637, 11.574], [1.438, 4.162, 18.244], [5.324, 0.694, 12.627], [7.37, 4.016, 15.349], [2.072, 2.283, 13.99], [1.427, 8.382, 12.199], [1.7, 8.089, 17.894], [8.034, 5.557, 12.623], [9.028, 8.54, 14.852], [2.277, 8.852, 14.814], [5.189, 1.29, 18.484], [5.698, 6.071, 18.561], [9.447, 5.581, 12.273], [10.506, 9.284, 16.495], [5.092, 9.016, 13.993], [0.95, 6.256, 18.865], [4.094, 4.719, 16.288], [2.906, 9.141, 13.669], [4.272, 5.906, 20.371], [8.766, 0.609, 20.237], [8.195, 4.372, 18.985]]}, "run_times": ["melt and quench of 2 cells with the learned potential PET-MAD, 64 runs (171 atoms): 2,069 to 6,524 s each on 4 vCPUs (AMD EPYC, Intel Xeon).", "r²SCAN relaxation, 128 runs (171 atoms): 123 to 849 s each on 16 vCPUs (AMD EPYC, Intel Xeon).", "HSE06 single point, 4 runs (171 atoms): 473 to 707 s each on 16 vCPUs (AMD EPYC)."]}